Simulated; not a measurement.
{"title": "Ligand's removal by a reducing agent's fragment, on bare Rh(111): first SiMe₃F dissociates at its bond to F; and in this step the two parts join again and leave", "sort": "ligand's removal by a reducing agent's fragment", "process": "Steps of this sort occur in the reducing step of a metal's deposition. These molecules and this surface are one of many combinations that were calculated for comparison, and need not be a working process.", "equation": "F* + SiMe₃* → SiMe₃F", "notation": "A star marks what is bound to the surface. Me is methyl.", "surface": "bare Rh(111), carrying the product of SiMe₃F → SiMe₃* + F*. Its Si atom is bonded to three Rh of the face's own", "molecules": ["SiMe₃F, fluorotrimethylsilane"], "series": [{"series": "on several surfaces: first SiMe₃F dissociates at its bond to F; and in this step the two parts join again and leave", "what_changes": "the surface", "here": "bare Rh(111)"}, {"series": "on bare Rh(111): first SiMe₃L dissociates at its bond to L; and in this step the two parts join again and leave", "what_changes": "the ligand L", "here": "F"}, {"series": "on bare Rh(111): first a precursor of Si dissociates at its bond to F; and in this step the two parts join again and leave", "what_changes": "the rest of the precursor", "here": "SiMe₃F"}], "method": {"slab": "The slab was cut from the bulk crystal, with 4 atomic layers. The lowest 2 are held at the bulk's places. The cell has r²SCAN+rVV10's own lattice constants. For this record DFT relaxed all but the 32 held atoms of the slab's 78 (Rh₆₄SiC₃H₉F), in a periodic cell of 10.71 by 10.71 Å at 120° (0.99 nm²) that is 25 Å high.", "dft": "Plane-wave PAW DFT in our DFT code, with a cutoff of 570 eV (around which the plane waves fade out), a 3×3 mesh of k-points centred on Γ, Gaussian smearing of 0.2 eV and a dipole correction. Each gas is one molecule in a box, at the same cutoff. Structures were converged on r²SCAN+rVV10's own forces, to 0.03 eV/Å unless a doubt says otherwise, by our optimiser, in which a learned potential only chooses the next point. Each energy is then a single point with a search for lower electronic states, magnetic ones included. That search keeps the metal's magnetic order.", "search": "Paths were searched with the potential PET-MAD (PET-MAD-S 1.6, learned from r²SCAN without spin), with D3(BJ) added. From 1 choice of reacting atoms it relaxed 282 poses with the bonds half made, tried to climb from 2 of them to saddles, and drove the bonds from 30 other starts, and found 25 paths, repeats included. A second learned potential made 64 further searches for saddles. 3 of the lowest paths were then tried in DFT. A path, or another reaction altogether, may exist.", "zero_point_terms": "They are harmonic, from the vibrations of 20 atoms at and around the reacting bonds, with all the others held. Each is for r²SCAN+rVV10's own states, and needn't suit a method whose value is between others.", "warnings": "The optimiser's points go through the program's interface for dynamics, which can warn of a trajectory's energy whenever the search jumps to an unrelated structure. A real change of electronic state at a given structure shows against its single point, and is then listed as a doubt."}, "known_errors": ["This sort of step hasn't been checked against measurements. Where 17 of our saddles' energies from the gas were set against experiments, mostly for small molecules on silicon and metals, r²SCAN+rVV10 was off by 0.38 eV on average (70% of their mean size), and too low in 16. On the same structures the error was 0.30 eV (55%) in rev-vdW-DF2, 0.28 eV (51%) in RPBE.", "In 97 random steps of this kind, searched with one potential, a second search with twice the tries found a path more than 0.1 eV lower, or one with no barrier, in 16, where barriers averaged 0.9 eV. Three slower ones hadn't ended, and neither search can find a mechanism that wasn't among its routes.", "On our structures, mostly of non-metals, VASP's single points repeated 133 of r²SCAN+rVV10's barriers to 0.008 eV on average (1% of their mean size), and 159 reaction energies to 0.012 eV (1%). A finer k-mesh moved such values by under 0.01 eV on average (under 1%), and by 0.17 eV at most.", "Energies are electronic ones, extrapolated to no smearing, with no zero-point, thermal or entropy terms and no spin–orbit coupling. They hold for this slab and coverage, and the slab's size wasn't varied for this case."], "doubts": ["Some of these results are doubtful; see the notes after them."], "reacting_bonds": {"where_the_product's_search_began": "from neighbouring sites", "bonds_to_form": ["Si65–F78"], "bonds_free_to_break_or_stay": ["Si65–Rh56", "Si65–Rh57", "Si65–Rh60", "F78–Rh54", "F78–Rh55", "F78–Rh59", "C70–Rh60", "C74–Rh57"]}, "outcome": "No path for this step was found, so the barrier is unknown. One search ended thus: “The search hadn't ended after 245 DFT calculations.” The product is the lowest that a separate search with the potential found, relaxed by DFT.", "values": [{"quantity": "barrier", "definition": "No path was found.", "eV": null}, {"quantity": "reaction energy", "definition": "The energy of the products apart less that of the surface before the step. It's negative where the step releases energy.", "eV": {"r²SCAN+rVV10": 0.11, "rev-vdW-DF2": -0.29, "RPBE": -1.83}, "zero_point_term_to_add_eV": {"r²SCAN+rVV10": 0.08}}], "notes": ["In rev-vdW-DF2 the atoms' moments differ much from r²SCAN+rVV10's in the surface before the step and the surface after the step.", "In RPBE the atoms' moments differ much from r²SCAN+rVV10's in the surface before the step and the surface after the step."], "states": {"about": "All of these are r²SCAN+rVV10's, unless a key names another method. An atom's number is its place in the cell, and a bonded neighbour is any atom within about 1.3 times the sum of the covalent radii, which at a saddle can be a mere contact. Energies count from the surface before the step, with any arriving gas far away. Atoms' moments are Hirshfeld's. Where a molecule has no bound empty level, its LUMO is a state of its box. A d band's centre is taken from 10 eV below the Fermi level to 5 eV above. The dipole is the whole cell's, and is positive where its positive end is on top.", "in_order": [{"state": "the surface before the step", "is": "a minimum", "energy_eV": 0.0, "lengths_Å": {"Si65–F78": 4.1, "Si65–Rh56": 2.37, "Si65–Rh57": 2.63, "Si65–Rh60": 2.61, "F78–Rh54": 2.22, "F78–Rh55": 2.28, "F78–Rh59": 2.25, "C70–Rh60": 2.45, "C74–Rh57": 2.5}, "bonded_neighbours_Å": {"Rh54": "F78 2.22, 9 Rh at 2.60 to 2.72", "Rh55": "F78 2.28, 9 Rh at 2.61 to 2.75", "Rh56": "Si65 2.37, 9 Rh at 2.65 to 2.73", "Rh57": "C74 2.50, Si65 2.63, 9 Rh at 2.66 to 2.73", "Rh59": "F78 2.25, 9 Rh at 2.60 to 2.75", "Rh60": "C70 2.45, Si65 2.61, 9 Rh at 2.69 to 2.75", "Si65": "C66 1.89, C74 1.92, C70 1.92, Rh56 2.37, Rh60 2.61, Rh57 2.63", "C70": "H73 1.09, H72 1.09, H71 1.13, Si65 1.92, Rh60 2.45", "C74": "H77 1.09, H76 1.09, H75 1.12, Si65 1.92, Rh57 2.50", "F78": "Rh54 2.22, Rh59 2.25, Rh55 2.28"}, "bader_charges_e": {"Rh54": 0.12, "Rh55": 0.11, "Rh56": -0.35, "Rh57": 0.0, "Rh59": 0.12, "Rh60": 0.0, "Si65": 2.42, "C70": -0.77, "C74": -0.75, "F78": -0.66}, "moments_muB": {"cell": 1.31, "Rh54": -0.36, "Rh55": -0.35, "Rh56": -0.18, "Rh57": -0.23, "Rh59": -0.33, "Rh60": -0.2, "Si65": 0.0, "C70": 0.0, "C74": -0.01, "F78": -0.03}, "work_function_eV": 4.53, "d_band_centres_from_the_fermi_level_eV": {"Rh54": -2.02, "Rh55": -2.0, "Rh56": -2.16, "Rh57": -2.14, "Rh59": -2.02, "Rh60": -2.13}, "cell's_moment_by_method_muB": {"r²SCAN+rVV10": 1.3, "rev-vdW-DF2": 0.0, "RPBE": 0.0}, "dipole_e_Å": 0.38}, {"state": "the surface after the step", "is": "a minimum", "bonded_neighbours_Å": {"Rh54": "9 Rh at 2.66 to 2.68", "Rh55": "9 Rh at 2.66 to 2.68", "Rh56": "9 Rh at 2.66 to 2.68", "Rh57": "9 Rh at 2.66 to 2.68", "Rh59": "9 Rh at 2.66 to 2.68", "Rh60": "9 Rh at 2.66 to 2.68"}, "bader_charges_e": {"Rh54": -0.05, "Rh55": -0.05, "Rh56": -0.05, "Rh57": -0.05, "Rh59": -0.05, "Rh60": -0.05}, "moments_muB": {"cell": 0.51, "Rh54": -0.46, "Rh55": -0.46, "Rh56": -0.46, "Rh57": -0.46, "Rh59": -0.46, "Rh60": -0.46}, "work_function_eV": 5.22, "cell's_moment_by_method_muB": {"r²SCAN+rVV10": 0.5, "rev-vdW-DF2": 0.0, "RPBE": 0.0}, "dipole_e_Å": 0.01}, {"state": "the leaving gas", "is": "a molecule of SiC₃H₉F", "lengths_Å": {"Si65–F78": 1.61}, "bonded_neighbours_Å": {"Si65": "F78 1.61, C74 1.86, C66 1.86, C70 1.86", "C70": "H73 1.09, H71 1.09, H72 1.09, Si65 1.86", "C74": "H76 1.09, H75 1.09, H77 1.09, Si65 1.86", "F78": "Si65 1.61"}, "bader_charges_e": {"Si65": 3.06, "C70": -0.75, "C74": -0.75, "F78": -0.88}, "homo_lumo_gap_eV": {"r²SCAN+rVV10": 7.3}}]}, "structures": {"about": "Positions in Å of the reacting groups and the atoms that hold them, with the vacuum along +z. The slab is periodic in its plane, so two bonded atoms may be printed a cell apart. The minima and saddles are r²SCAN+rVV10's.", "the surface before the step": "Rh54 6.70 -0.80 12.51; Rh55 5.32 1.54 12.49; Rh56 3.99 3.87 12.54; Rh57 5.36 6.22 12.61; Rh59 8.08 1.55 12.49; Rh60 6.72 3.88 12.61; Si65 5.08 4.47 14.56; C66 3.88 3.69 15.79; H67 2.87 4.10 15.68; H68 4.23 3.91 16.81; H69 3.83 2.61 15.66; C70 6.77 3.70 15.05; H71 7.64 3.50 14.36; H72 7.21 4.39 15.77; H73 6.57 2.72 15.50; C74 5.15 6.31 15.10; H75 5.45 7.16 14.44; H76 5.89 6.36 15.90; H77 4.16 6.59 15.48; F78 6.72 0.74 14.10", "the surface after the step": "Rh54 1.34 8.51 12.50; Rh55 0.00 10.83 12.50; Rh56 -1.34 13.14 12.50; Rh57 5.36 6.19 12.50; Rh59 2.68 10.83 12.50; Rh60 1.34 13.14 12.50"}, "notes_on_the_results": {"doubts": ["In r²SCAN+rVV10 this slab is slightly lower with weak magnetic moments, which are probably an artefact of the functional."]}, "run_times": ["search for the lowest product with the learned potential PET-MAD and D3(BJ), 2 runs (78 atoms): 172 to 254 s each on 16 vCPUs (AMD EPYC, Intel Xeon).", "first guesses at the step's saddles with the learned potential PET-MAD and D3(BJ), 3 runs (78 atoms): 314 to 720 s each on 16 vCPUs (AMD EPYC).", "relaxations with a learned potential, and not DFT, 2 runs (64 to 78 atoms): 4 to 48 s each on one shared H100.", "checks of the proposed structures with the learned potential PET-MAD and D3(BJ), 2 runs (78 atoms): 18 to 83 s each on 8 vCPUs (AMD EPYC, Intel Xeon).", "r²SCAN+rVV10 relaxation in our DFT code, with the learned potential PET-MAD choosing the steps, 14 runs (64 to 78 atoms): 209 to 1,757 s each on 16 vCPUs (AMD EPYC, AMD EPYC 9755, Intel Xeon).", "r²SCAN+rVV10 single point in our DFT code, with a search for lower electronic states, 14 runs (64 to 78 atoms): 430 to 1,966 s each on 16 vCPUs (AMD EPYC, AMD EPYC 9755, Intel Xeon).", "r²SCAN+rVV10 relaxation of a molecule in our DFT code, with the learned potential PET-MAD choosing the steps, 3 runs (14 atoms): 33 to 74 s each on 8 vCPUs (AMD EPYC, Intel Xeon).", "r²SCAN+rVV10 single point of a molecule in our DFT code, with a search for lower electronic states, 3 runs (14 atoms): 42 to 66 s each on 8 vCPUs (AMD EPYC, AMD EPYC 9755).", "search for the step's paths with the learned potential PET-MAD and D3(BJ), 2 runs (78 atoms): 3,453 to 4,552 s each on 16 vCPUs (AMD EPYC).", "searches for saddles and their ends with a learned potential, and not DFT, 2 runs (78 atoms): 256 to 410 s each on one shared H100.", "r²SCAN+rVV10 search for saddles and their ends in our DFT code, with the learned potential PET-MAD choosing the steps, 2 runs (78 atoms): 54,063 to 54,265 s each on 16 vCPUs (AMD EPYC, Intel Xeon).", "rev-vdW-DF2 single point of a molecule in our DFT code, with a search for lower electronic states (14 atoms): 74 s on 8 vCPUs (Intel Xeon).", "RPBE single point of a molecule in our DFT code, with a search for lower electronic states (14 atoms): 50 s on 8 vCPUs (Intel Xeon).", "rev-vdW-DF2 single point in our DFT code, with a search for lower electronic states, 4 runs (64 to 78 atoms): 288 to 705 s each on 16 vCPUs (AMD EPYC, Intel Xeon).", "RPBE single point in our DFT code, with a search for lower electronic states, 4 runs (64 to 78 atoms): 315 to 603 s each on 16 vCPUs (Intel Xeon).", "r²SCAN+rVV10 force constants by finite differences in our DFT code, 4 runs (64 to 78 atoms): 2,918 to 19,270 s each on 16 vCPUs (Intel Xeon).", "r²SCAN+rVV10 force constants by finite differences in our DFT code (14 atoms): 866 s on 8 vCPUs (Intel Xeon)."]}